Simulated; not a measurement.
{"formula": "CsRbCdH4", "space_group": "Cmcm", "property": "relaxed structure and formation energy", "method": {"name": "r²SCAN", "program": "dft", "known_error": "On compounds other than oxides and halides in our tests, it missed measured formation enthalpies by 0.06 eV per atom and volumes by 1.6% on average. Its competing phases and elements may have used any of our builds. Put on one zero, their energies agreed within 0.13 meV per atom in nine of ten, but about one magnetic run in fifty ended in another state."}, "notes": ["A learned potential took the relaxation's first steps, and DFT finished it. No distortion of lower symmetry was looked for, except any that an order of spins or orbitals brings, so the crystal may be unstable against one.", "The hull is built from a list of measured and predicted phases of these elements, in the same method. Most of those were relaxed by a learned potential and then loosely by DFT, which in a few left the potential's cell as it was.", "The formation energy leaves out zero-point energy, which matters with so much hydrogen.", "A label such as H1 counts that element's sites, in the structure's order.", "The formation energy is relative to bcc Cs, bcc Rb, hcp Cd and H₂ molecules.", "Our list of phases has no other structure of this formula, so none was compared.", "The gap in r²SCAN is typically 20 to 30% too narrow, by our tests."], "structure": {"cell": {"a": 6.37, "b": 11.051, "c": 9.43}, "sites": [["Cs", "4a", 0, 0, 0], ["Rb", "4c", 0, 0.3033, 0.25], ["Cd", "4c", 0, 0.6398, 0.25], ["H", "8f", 0, 0.2692, 0.5886], ["H", "8g", 0.2299, 0.5411, 0.25]], "relaxed_in": "r²SCAN", "before_relaxation": {"source": "a calculated one from the Alexandria database", "space_group": "Cmcm", "cell": {"a": 6.522, "b": 11.168, "c": 9.124}, "sites": [["Cs", "4a", 0, 0, 0], ["Rb", "4c", 0, 0.3095, 0.25], ["Cd", "4c", 0, 0.6434, 0.25], ["H", "8f", 0, 0.2636, 0.5836], ["H", "8g", 0.2256, 0.5439, 0.25]]}}, "values": {"formation_energy_eV_per_atom": -0.209, "energy_above_hull_meV_per_atom": 41, "cohesive_energy_eV_per_atom": 1.9, "band_gap_eV": 3.65, "gap_is_direct": false, "least_direct_gap_eV": 3.79, "density_g_per_cm3": 3.35, "volume_Å3_per_atom": 23.71, "magnetic_order": "none", "dimensions_of_bonding": 3, "is_polar": false, "nearest_neighbours_Å": {"Cd–H": 1.82, "Cs–H": 2.95, "Rb–H": 3.01}, "neighbours": {"Cs": "6 H (4 at 2.95 and 2 at 3.09 Å) [CsH₆ octahedron, angles 71 to 109°]", "Rb": "6 H (2 at 3.01, 2 at 3.22 and 2 at 3.37 Å)", "Cd": "4 H (2 at 1.82 and 2 at 1.83 Å) [CdH₄ tetrahedron, angles 107 to 113°]", "H1": "1 Cd at 1.82 Å, 1 Cs at 3.09 Å and 1 Rb at 3.22 Å", "H2": "1 Cd at 1.83 Å, 2 Cs at 2.95 Å and 2 Rb at 3.01 and 3.37 Å"}, "shortest_distances_of_other_pairs_Å": {"Rb–Cd": 3.66}, "lowest_mixture_of_other_formulas": [{"formula": "Cs2CdH4", "space_group": "Pnma", "share_of_atoms": 0.5, "formation_energy_eV_per_atom": -0.262, "structure_is_by_analogy": true}, {"formula": "Rb2CdH4", "space_group": "Pnma", "share_of_atoms": 0.5, "formation_energy_eV_per_atom": -0.239, "structure_is_by_analogy": true}], "energy_above_that_mixture_meV_per_atom": 41}, "notes_on_the_results": {"notes": ["No moments survive from a start with parallel spins.", "The band gap is indirect, from Γ to the zone-boundary point k = (0, 1, 0). The least direct gap lies at the zone-boundary point k = (0, 1, 0). Here k is in the reciprocal axes of the conventional cell."]}, "run_times": {"relaxation_and_ground_state": ["The learned potential PET-MAD, first guess at the structure, which DFT may not use (14 atoms): 14 s on 4 vCPUs (AMD EPYC).", "r²SCAN single point, 2 runs (14 atoms): 11 s (32 k-points, spin-polarised) and 25 s (120 k-points) on 4 vCPUs (Intel Xeon).", "r²SCAN relaxation (14 atoms, 32 k-points, 6 steps): 29 s on 4 vCPUs (Intel Xeon).", "r²SCAN single point with band energies (14 atoms, 32 k-points, bands at 56 k-points): 7 s on 16 vCPUs (Intel Xeon).", "r²SCAN single point with band energies (14 atoms, 32 k-points, bands at 14 k-points): 17 s on 4 vCPUs (Intel Xeon).", "Together these used 8.3 vCPU-minutes."]}}